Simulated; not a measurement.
{"formula": "Y2GeTe4", "space_group": "C2/m", "property": "effective masses", "method": {"name": "r²SCAN+rVV10 without spin–orbit coupling or phonons, as the bare bands' conductivity masses, averaged over each edge's carriers at 300 K", "program": "The DFT code and BoltzTraP2 26.3.1", "known_error": "In our tests against HSE06 with spin–orbit coupling, r²SCAN's mean masses were 8% off for the electrons of 12 semiconductors and 13% off for the holes of nine, which were mostly too light."}, "notes": ["A carrier's mass is the harmonic mean over directions.", "The distance to the next band is the least at one k-point, among the states within 0.1 eV of the edge.", "Spin–orbit coupling on its heavy atoms can change the masses markedly.", "Coordinates of k are in the reciprocal axes of the conventional cell.", "The remaining notes are on the crystal's structure and ground state.", "Without spin–orbit coupling, a narrow gap in r²SCAN+rVV10 of a compound of Sb, Te, Hg or Tl can be too wide as well as too narrow.", "With spin–orbit coupling a gap in r²SCAN+rVV10 is usually too narrow, so it needn't be nearer the real one than the gap without."], "structure": {"cell": {"a": 15.7, "b": 4.319, "c": 7.574, "beta": 117.35}, "sites": [["Y", "4i", 0.2629, 0, 0.2776], ["Ge", "2a", 0, 0, 0], ["Te", "4i", 0.1155, 0, 0.4425], ["Te", "4i", 0.371, 0, 0.0257]], "relaxed_in": "r²SCAN+rVV10", "starting_structure": "a calculated one from the Alexandria database"}, "values": {"electron_mass_mₑ": 0.38, "electron_masses_by_direction_mₑ": {"normal to the bc plane": 0.3, "along b": 0.37, "along c": 0.51}, "electron_density_of_states_mass_mₑ": 1.0, "effective_density_of_conduction_states_at_300_K_per_cm3": 2.7e+19, "conduction_bottom_at": "zone-boundary point k = (0.5, 0.5, −0.5)", "distance_to_the_next_conduction_band_eV": 0.56, "hole_mass_mₑ": 0.59, "hole_masses_by_direction_mₑ": {"at 10° from c": 0.4, "along b": 0.49, "at 10° from the normal to the bc plane": 1.6}, "hole_density_of_states_mass_mₑ": 1.4, "effective_density_of_valence_states_at_300_K_per_cm3": 4e+19, "valence_top_at": "near k = (0.89, 0.08, 0.02)", "distance_to_the_next_valence_band_eV": 0.17}, "ground_state": {"method": "r²SCAN+rVV10", "program": "dft", "energy_above_hull_meV_per_atom": 72, "magnetic_order": "none"}, "run_times": {"this_property": ["r²SCAN+rVV10 single point with band energies, 3 runs (7 atoms, 48 k-points): from 7 s (bands at 1 k-point) to 13 s (bands at 72 k-points) on 4 vCPUs (AMD EPYC), summing to 30 s.", "r²SCAN+rVV10 single point with band energies, 4 runs (7 atoms, 48 k-points): from 12 s (bands at 257 k-points) to 14 s (bands at 283 k-points) on 16 vCPUs (AMD EPYC), summing to 52 s.", "BoltzTraP2, band interpolation and Boltzmann transport (7 atoms, 5 bands, 592 irreducible k-points): 29 s on 4 vCPUs (Intel Xeon).", "Together these used 18 vCPU-minutes."]}}